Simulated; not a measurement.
{"material": "amorphous Ag₁₁Ge₆Te₈₃", "family": "selector and phase-change alloys", "design": {"base": "Te", "second": "Ge", "second_percent": 6, "third": "Ag", "third_percent": 11, "fourth": null, "fourth_percent": 0}, "nominal_atomic_percent": {"Ag": 11.0, "Ge": 6.0, "Te": 83.0}, "method": "The learned potential PET-MAD-S 1.6 cooled 6 melts of about 100 atoms (starting temperature 800 to 900 K) at 6.5 to 7.1 K/ps, under 1 GPa and with its pressure corrected to DFT's, to 45% of their starting temperature, and then to 300 K in a few ps. r²SCAN+rVV10 then relaxed each glass's atoms and volume at 0 K. The melts were cooled under a load, which was chosen to bring six trial glasses near their measured densities. So fast a quench leaves more disorder than a real glass has, and the composition may really crystallise or unmix. VASP then calculated the cells in r²SCAN+rVV10 at one k-point, without spin. A cell counts as relaxed if no force is over 0.15 eV/Å. A learned potential proposes how the ions follow a strain or a field, and directions in which it slides are pinned. That can leave one cell's modulus a fifth too high. The moduli are Voigt's averages, an upper bound. Neighbours are counted within 0.4 Å of the sum of their covalent radii but not across four-membered rings, and their means are over the atoms. The mean bond length averages each kind of bond's median. The formation energy is from the elements' crystals and molecules, whose runs had their own cutoff and k-meshes, with no correction. The electrons' responses are plain r²SCAN's. The spectrum is of independent electrons on a finer mesh, with the empty bands raised by HSE06's shift. Tauc's line is fitted where α is 100,000 to 400,000 per cm. The index is at 1550 nm, from that spectrum alone. The index leaves out the defects' absorption, below the Tauc gap or under 0.25 eV in r²SCAN. A nearly gapless cell's index can be a fifth from the others'.", "check_against_measurements": {"summary": "Against measurements on chalcogenide films and glasses, this method's mean error, and its root-mean-square error in a change, were: density 3% low and 4% (32 cases, and 1 with no value); Young's modulus 14% low and 20% (32 cases); index 7% high and 11% (18 cases); dielectric constant κ 4% high and 24% (8 cases, and 2 with no value); Tauc gap 22% low and 29% (27 cases). Over amorphous materials of all sorts, they were 1% high and 2% for 50 bond lengths, and 1% high and 13% for 53 coordination numbers. Between like materials the Tauc gap did no better than predicting no change. There were too few cases to judge dielectric constant κ. No formation energy or thermal conductivity was compared.", "properties": {"density": {"bar": "met", "least_change_taken_as_resolved": "10%"}, "Young's modulus": {"bar": "missed, with an error in a change of 20%, against a bar of 13% and 44% for predicting no change", "least_change_taken_as_resolved": "22%"}, "refractive index": {"bar": "missed, with an error in a change of 11%, against a bar of 3.5% and 22% for predicting no change", "least_change_taken_as_resolved": "13%"}, "mean bond length": {"bar": "missed, with an error in a change of 2.7% among films, against a bar of 2% and 22% for predicting no change", "least_change_taken_as_resolved": "4%"}, "mean coordination number": {"bar": "missed, with an error in a change of 13% (15% among films), against a bar of 10% and 69% for predicting no change", "least_change_taken_as_resolved": "17%"}}, "failed": {"Tauc gap, between like materials": "an error in a change of 29%, against a bar of 9% and 24% for predicting no change"}}, "density_g_per_cm3": {"mean": 6.147, "standard_error": 0.02, "cells": 6}, "youngs_modulus_gpa": {"mean": 24.564, "standard_error": 0.646, "cells": 6}, "refractive_index": {"mean": 5.194, "standard_error": 0.138, "cells": 4}, "mean_coordination": {"mean": 2.968, "standard_error": 0.034, "cells": 6}, "mean_bond_length_angstrom": {"mean": 2.84, "standard_error": 0.006, "cells": 6}, "formation_energy_ev_per_atom": {"mean": 0.082, "standard_error": 0.002, "cells": 6}, "reuss_lower_bound_on_youngs_modulus_gpa": 21.688, "neighbours": {"Ag": {"Ag": {"number": 0.273, "median_distance_angstrom": 2.987}, "Ge": {"number": 0.045, "median_distance_angstrom": 2.6}, "Te": {"number": 4.303, "median_distance_angstrom": 2.851}}, "Ge": {"Ag": {"number": 0.083, "median_distance_angstrom": 2.6}, "Ge": {"number": 0.056, "median_distance_angstrom": 2.501}, "Te": {"number": 3.5, "median_distance_angstrom": 2.672}}, "Te": {"Ag": {"number": 0.569, "median_distance_angstrom": 2.851}, "Ge": {"number": 0.253, "median_distance_angstrom": 2.672}, "Te": {"number": 1.88, "median_distance_angstrom": 2.879}}}, "notes_on_the_results": {"remarks": ["Cell 1 gave no response to a field. Its gap in r²SCAN is under 0.25 eV, which is too narrow for a finite field.", "Cell 2 gave no response to a field. Its gap in r²SCAN is under 0.25 eV, which is too narrow for a finite field.", "Cell 3 gave no response to a field. Its gap in r²SCAN is under 0.25 eV, which is too narrow for a finite field.", "Cell 4 gave no response to a field. Its gap in r²SCAN is under 0.25 eV, which is too narrow for a finite field.", "HSE06's highest filled and lowest empty levels at Γ, which may be a defect's, lie 0.31, 0.29, 0.33, 0.33 eV apart in the cells. It puts the six levels on each side of the gap 0.23 eV further apart, on average, than r²SCAN does.", "No Tauc gap is given, since the fitted line ends below the cells' lowest transitions.", "The cells' own indices are 4.988, 5.292, 5.527, 4.952, and those cells' mean density is 6.156 g/cm³.", "These cells' mean spectrum absorbs at the index's wavelength (α is about 100,000 cm⁻¹), so that figure is the real part."]}, "run_times": ["melt and quench on the learned potential PET-MAD-S 1.6 (with VASP's single points, to correct its pressure), 6 runs (97 to 104 atoms): 3,637 to 4,721 s each on 4 vCPUs (Intel Xeon).", "r²SCAN+rVV10 relaxation in VASP, 6 runs (97 to 104 atoms): 963 to 2,009 s each on 16 vCPUs (AMD EPYC, Intel Xeon).", "a step, with no result, 4 runs: 76 to 160 s each on 16 vCPUs (AMD EPYC, Intel Xeon).", "r²SCAN+rVV10 elastic constants in VASP, 6 runs (97 to 104 atoms): 1,169 to 1,635 s each on 16 vCPUs (AMD EPYC, Intel Xeon).", "HSE06 levels in VASP, 4 runs (97 to 104 atoms): 201 to 278 s each on 16 vCPUs (AMD EPYC, Intel Xeon).", "r²SCAN optical spectrum in VASP, 4 runs (97 to 104 atoms): 407 to 927 s each on 16 vCPUs (AMD EPYC, Intel Xeon)."]}